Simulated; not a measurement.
{"formula": "CsBrF4", "space_group": "Immm", "property": "spin–orbit splittings at the band edges", "method": {"name": "r²SCAN with spin–orbit coupling", "program": "dft", "known_error": "In our tests on 11 semiconductors with no atom heavier than tellurium, r²SCAN's split-off energies were typically 5% under the measured ones (in Carrier and Wei, arXiv:cond-mat/0403409), while its gaps are usually too narrow, and its spin splittings have had only one test against measurement (Sakano et al., arXiv:1205.3005)."}, "notes": ["The bands, and so the gap, were made self-consistent with spin–orbit coupling, with no atom moved.", "The crystal has an inversion, which with time reversal keeps every level twofold, so no band's spins are split.", "Coordinates of k are in the reciprocal axes of the conventional cell.", "The remaining notes are on the crystal's structure and ground state.", "The gap of a halide in r²SCAN is typically 25 to 35% too narrow, by our tests."], "values": {"r²SCAN_gap_without_the_coupling_eV": 3.86, "r²SCAN_gap_with_the_coupling_eV": 3.82, "valence_top_at": "zone-boundary point k = (0, 0, 1)", "conduction_bottom_at": "Γ", "valence_spin_splitting_meV": 0, "valence_spin_splitting_coefficient_α_eV_Å": 0, "conduction_spin_splitting_meV": 0, "conduction_spin_splitting_coefficient_α_eV_Å": 0}, "structure": {"cell": {"a": 5.538, "b": 6.924, "c": 12.302}, "sites": [["Cs", "4i", 0, 0, 0.2164], ["Br", "2b", 0, 0.5, 0.5], ["Br", "2d", 0.5, 0, 0.5], ["F", "4g", 0, 0.2247, 0], ["F", "4j", 0.5, 0, 0.3436], ["F", "8l", 0, 0.308, 0.3881]], "relaxed_in": "r²SCAN", "starting_structure": "a calculated one from the Materials Project"}, "ground_state": {"method": "r²SCAN", "program": "dft", "energy_above_hull_meV_per_atom": 0, "magnetic_order": "none"}, "notes_on_the_results": {"notes": ["Without the coupling, neither edge is a threefold level that lies clear of the other bands, so no split-off energy is given."]}, "run_times": {"this_property": ["r²SCAN+SOC single point with band energies (12 atoms, 48 k-points, with a search for the band edges over many further k-points): 10 s on 16 vCPUs (AMD EPYC)."]}}